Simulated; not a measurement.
{"formula": "Ca2AuP", "space_group": "P2_1/m", "property": "elastic stiffness", "method": {"name": "r²SCAN, from the stresses under strains of about 1% with the atoms relaxed, at 0 K", "program": "dft", "known_error": "In our tests of r²SCAN on semiconductors and insulators without moments, the bulk modulus was typically 6% from the measured one (167 crystals), and the shear modulus 4%, mostly too high (57)."}, "notes": ["The constants are the independent ones, in Voigt's notation, with x along a and y in the plane of a and b.", "The first three moduli are a polycrystal's, as Hill's means of Reuss's and Voigt's bounds, and they give the sound speeds and the Debye temperature. The hydrostatic bulk modulus is a single crystal's, in the limit of zero pressure. The minimum conductivity is Cahill's estimate of what vibrations alone would carry in the same solid fully disordered, at high temperature, and isn't the crystal's.", "An elastically stable crystal can still have unstable vibrations.", "The values leave out spin–orbit coupling."], "values": {"bulk_modulus_GPa": 57.2, "shear_modulus_GPa": 32.3, "young_modulus_GPa": 81.6, "poisson_ratio": 0.26, "elastically_stable": true, "elastic_constants_GPa": {"C11": 98.7, "C12": 38.7, "C13": 31.0, "C22": 89.5, "C23": 45.3, "C33": 96.8, "C44": 45.5, "C55": 29.7, "C66": 38.3, "C15": 11.8, "C25": -2.8, "C35": -8.7, "C46": -3.3}, "density_g_per_cm3": 5.41, "hydrostatic_bulk_modulus_GPa": 57.2, "bulk_modulus_bounds_GPa": [57.2, 57.2], "shear_modulus_bounds_GPa": [30.6, 34.0], "universal_anisotropy_index": 0.56, "bulk_over_shear_modulus": 1.77, "young_moduli_along_x_y_z_GPa": [73.3, 61.4, 69.3], "linear_compressibilities_along_x_y_z_per_TPa": [6.17, 5.61, 5.71], "longitudinal_sound_speed_km_per_s": 4.31, "transverse_sound_speed_km_per_s": 2.44, "mean_sound_speed_km_per_s": 2.72, "debye_temperature_K": 282, "minimum_lattice_thermal_conductivity_W_per_m_K": 0.62}, "structure": {"cell": {"a": 5.859, "b": 4.402, "c": 7.793, "beta": 109.87}, "sites": [["Ca", "2e", 0.2194, 0.25, 0.4315], ["Ca", "2e", 0.2323, 0.25, 0.9322], ["Au", "2e", 0.6787, 0.25, 0.7912], ["P", "2e", 0.6748, 0.25, 0.2944]], "relaxed_in": "r²SCAN", "starting_structure": "a calculated one from the Alexandria database"}, "ground_state": {"method": "r²SCAN", "program": "dft", "energy_above_hull_meV_per_atom": 21, "magnetic_order": "none"}, "notes_on_the_results": {"notes": ["The remaining notes are on the crystal's structure and ground state.", "At its size, the gap in r²SCAN is typically 20 to 40% too narrow, by our tests, and can be under half the real one."]}, "run_times": {"this_property": ["r²SCAN relaxation in a fixed cell for the elastic constants, 8 runs (8 atoms, 270 k-points): from 10 s (3 steps) to 21 s (4 steps) on 16 vCPUs (AMD EPYC), summing to 1.9 min."]}}